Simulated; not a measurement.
{"material": "amorphous Ga₉Se₈₂S₉", "family": "infrared chalcogenide glasses", "design": {"base": "Se", "second": "Ga", "second_percent": 9, "third": "S", "third_percent": 9, "fourth": null, "fourth_percent": 0}, "nominal_atomic_percent": {"Ga": 9.0, "S": 9.0, "Se": 82.0}, "method": "One cell of this glass. A learned potential (a NEP) made a melt of about 100 atoms at 1400 K. The DFT code then cooled it on r²SCAN+rVV10's own forces, from 1200 to 300 K at 14 K/ps under 0.3 GPa, at Γ, with large-core PAW datasets, a cutoff of 300 eV, a smearing of 0.15 eV, steps of 7 fs and a loose convergence of the electrons. It then relaxed the atoms and the volume at 0 K, with its usual datasets. One cell's values scatter about the glass's. The load was chosen to bring six trial glasses near their measured densities when a learned potential cooled them. So fast a quench leaves more disorder than a real glass has, and the composition may really crystallise or unmix. The DFT code calculated the cells in r²SCAN+rVV10 at Γ, without spin. A cell counts as relaxed if no force is over 0.15 eV/Å. A learned potential proposes how the ions follow a strain or a field, and directions in which it slides are pinned. That can leave one cell's modulus a fifth too high. The moduli are Voigt's averages, an upper bound. Neighbours are counted within 0.4 Å of the sum of their covalent radii but not across four-membered rings, and their means are over the atoms. The mean bond length averages each kind of bond's median. The formation energy is from the elements' crystals, in the same build and at the same cutoff but on their own k-meshes, with no correction. The electrons' responses are plain r²SCAN's. ε∞ and the Born charges are by perturbation theory, on a shifted 2×2×2 mesh. The spectrum is the DFT code's, of independent electrons on a 2×2×2 mesh, with the empty bands raised by HSE06's shift. Tauc's line is fitted where α is 100,000 to 400,000 per cm. The index is at 1550 nm, from that spectrum alone. The index leaves out the defects' absorption, below the Tauc gap or under 0.25 eV in r²SCAN. From that cut up to the foot of the range of Tauc's fit, or to 0.2 eV above the cut if that is higher, ε₂ is capped by a curve of Tauc's form, (1 − cut/E)², which is scaled to meet the spectrum there, so that ε₂ falls to zero with no step. That shape is a choice. The cut, and the share of ε₂ that the cap keeps, are the whole glass's. A nearly gapless cell's index can be a fifth from the others'.", "check_against_measurements": "None of these values has been checked against measurements.", "atoms_in_the_cell": {"Ga": 10, "S": 9, "Se": 84}, "density_g_per_cm3": 4.133, "youngs_modulus_gpa": null, "mean_coordination": 2.291, "mean_bond_length_angstrom": 2.36, "formation_energy_ev_per_atom": -0.072, "static_dielectric_constant": 8.968, "refractive_index": 2.573, "tauc_gap_ev": 1.458, "bulk_modulus_gpa": null, "shear_modulus_gpa": null, "electronic_dielectric_constant": 6.889, "hse06_gap_between_levels_at_gamma_ev": 1.398, "failures": [], "structure_relaxed_by_dft": {"cubic_cell_side_angstrom": 14.52, "positions_angstrom": {"Ga": [[5.881, 2.877, 6.948], [8.908, 1.133, 12.657], [3.655, 5.23, 0.892], [5.26, 2.515, 2.922], [9.485, 1.22, 1.967], [6.24, 3.214, 13.784], [10.088, 3.516, 0.098], [2.717, 14.104, 3.07], [2.573, 2.325, 4.713], [1.043, 13.102, 6.014]], "S": [[7.003, 5.911, 8.669], [2.973, 9.17, 11.491], [3.495, 11.035, 1.91], [4.415, 12.65, 2.805], [4.295, 3.602, 8.431], [12.776, 1.69, 3.804], [13.298, 9.276, 10.037], [4.417, 0.277, 8.514], [13.044, 9.31, 8.01]], "Se": [[10.945, 0.394, 3.858], [12.917, 7.241, 10.852], [3.473, 10.514, 6.222], [10.654, 1.056, 14.357], [1.293, 2.435, 7.783], [4.041, 7.382, 14.423], [11.362, 9.05, 5.089], [0.481, 13.576, 2.521], [14.068, 2.901, 11.777], [4.347, 1.96, 9.935], [0.402, 11.805, 4.097], [4.779, 4.426, 12.183], [0.657, 11.317, 14.198], [6.579, 0.7, 3.796], [10.332, 7.222, 8.455], [7.639, 14.123, 1.962], [3.051, 6.592, 9.005], [13.623, 12.036, 12.602], [6.377, 0.601, 7.497], [6.484, 9.75, 2.787], [1.757, 7.648, 2.69], [13.994, 1.049, 13.218], [8.58, 8.837, 11.518], [0.174, 2.017, 0.704], [13.321, 6.429, 4.618], [10.38, 0.619, 10.656], [11.328, 8.787, 13.833], [5.978, 7.789, 9.075], [3.417, 13.516, 11.949], [0.698, 3.387, 5.709], [10.96, 1.988, 7.304], [9.173, 7.874, 13.582], [0.692, 8.967, 13.925], [10.19, 11.987, 12.431], [4.384, 10.931, 14.464], [13.537, 14.241, 6.604], [1.988, 5.301, 2.57], [10.751, 11.987, 8.917], [4.711, 12.235, 10.439], [6.951, 14.37, 12.452], [11.832, 4.956, 5.819], [8.963, 1.836, 5.969], [8.867, 12.409, 3.495], [4.612, 3.664, 4.964], [13.932, 1.147, 8.428], [11.04, 12.658, 2.804], [9.605, 10.56, 5.74], [6.453, 7.371, 2.747], [8.906, 5.972, 9.841], [0.309, 12.106, 10.57], [9.147, 3.507, 2.276], [8.41, 3.54, 12.736], [6.746, 10.38, 0.609], [3.002, 1.916, 2.249], [7.583, 9.139, 7.81], [5.903, 4.314, 1.4], [12.087, 5.704, 7.986], [0.497, 6.661, 6.22], [2.948, 0.059, 5.442], [11.161, 8.99, 2.783], [11.949, 3.912, 11.853], [10.149, 2.674, 9.329], [5.46, 11.673, 5.933], [5.725, 6.669, 13.032], [1.22, 5.191, 9.838], [6.69, 11.281, 7.942], [2.299, 8.747, 9.429], [0.468, 6.44, 11.638], [8.006, 3.921, 6.447], [12.896, 2.935, 1.993], [2.162, 11.817, 7.691], [10.782, 10.983, 14.49], [10.182, 6.819, 2.494], [0.357, 8.941, 6.763], [1.586, 14.069, 10.574], [2.818, 4.16, 13.365], [11.017, 12.274, 6.62], [5.722, 0.929, 14.161], [9.065, 13.529, 9.478], [8.046, 11.061, 12.082], [14.362, 8.154, 1.434], [8.373, 6.824, 3.956], [11.848, 4.973, 13.974], [4.976, 10.113, 11.403]]}}, "notes_on_the_results": {"why_null": "Values of youngs_modulus_gpa, bulk_modulus_gpa and shear_modulus_gpa that aren't known to be sound are left out."}, "run_times": ["melt and quench on a learned NEP in LAMMPS, and an anneal on PET-MAD-S 1.6, of which only 4 hot melts are used here, 6 runs (97 to 103 atoms): 897 to 1,185 s each on 4 vCPUs (AMD EPYC).", "r²SCAN+rVV10 dynamics in the DFT code, for one of a quench's four stages, 16 runs (97 to 103 atoms): 247 to 426 s each on one H100.", "r²SCAN+rVV10 relaxation, 4 runs (97 to 103 atoms): 176 to 800 s each on 8 vCPUs (Intel Xeon).", "r²SCAN optical spectrum and HSE06 levels in the DFT code, 4 runs (97 to 103 atoms): 178 to 274 s each on 16 vCPUs (Intel Xeon).", "r²SCAN+rVV10 elastic constants in the DFT code, with the ions' moves proposed by the learned potential PET-MAD-S 1.6, 4 runs (97 to 103 atoms): 193 to 583 s each on 16 vCPUs (AMD EPYC, Intel Xeon).", "r²SCAN response to a field in the DFT code, 2 runs (97 to 103 atoms): 22 to 23 s each on one H100.", "r²SCAN+rVV10 force constants in the DFT code, along moves proposed by the learned potential PET-MAD-S 1.6, 2 runs (97 to 103 atoms): 139 to 157 s each on 16 vCPUs (AMD EPYC)."]}